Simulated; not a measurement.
{"material": "amorphous SiO₂/largely crystalline HfO₂ with an oxide layer of 75% Sn and 25% C", "family": "dipole layers between amorphous silica and largely crystalline hafnia", "design": {"dopant": "C", "codopant": "Sn", "share": 75}, "added_cations_1e14_per_cm2": {"C": 1.81, "Sn": 5.44}, "method": "Learned potentials made this structure. NEP89 quenched the two films, and PET-MAD relaxed them, and then, with every mass set to 25 u, melted the middle of the stack at 5000 K, held it at 3200 K for 4.5 ps, cooled it to 1400 K in 9 ps and then to 100 K, and relaxed it. r²SCAN at 500 eV (PAW, Γ point, dipole correction) then relaxed it for up to 12 steps, towards 0.12 eV/Å. Atoms tagged 0 stayed where the potentials put them, and those tagged 2 moved as one body. The undoped stacks' and crystalline oxides' values were calculated beforehand in the DFT code, with the same PAW files. A threshold shift is the vacuum step of a blank, which is the same stack with a layer of HfO₂, less this stack's. In trials with C alone, no chain of bonds joined the silica to the hafnia in 12 of 16 cells. The shift of such a cell is that of two separate faces with the oxide between them, and not of a bonded gate stack. About half of the carbon was free CO₂.", "check_against_measurements": "This method missed its check: for six elements, differences between mean shifts were 0.32 V off, where 0.25 was allowed and predicting no change gives 0.44. That supports a large change's direction, and not its size. The other quantities are unchecked. No measured shift was compared for C. No measured shift was compared for Sn.", "limits": "There is no silicon channel, gate metal or fixed charge, and the layer was put at the interface by hand. The potentials have no explicit long-range electrostatics. PET-MAD's energies favour large dipoles more than r²SCAN's do, so it probably exaggerates differences between layers. The slab's free faces can set its gap. The melt's height is fixed by an assumed volume for each oxide, which the added thickness mostly repeats.", "note": "This is one small glass. Its step scatters from glass to glass by 0.6 to 1.2 V, depending on the layer, so only the mean of many is a prediction. A state's shares are as the DFT code divides it among the atoms, and another division would give other shares.", "zero_of_the_shifts": "The blank only adds HfO₂ to HfO₂, which should shift nothing, yet its vacuum step lies 0.26 ± 0.05 V from that of the stack with no layer, for an unknown cause. So the zero of these shifts is unsure by about that much, and those from the blank were mostly more negative than the measured ones. This layer's mean shift is negative from the blank and positive from the stack with no layer, so the calculation doesn't show which way it moves a threshold.", "threshold_shift_of_all_cells_V": {"mean": -0.036, "standard_error": 0.083, "cells": 109, "mean_from_the_stack_with_no_layer": 0.243}, "r2SCAN": {"vacuum_step_hafnia_less_silica_eV": -2.749, "slab_gap_eV": 2.329, "highest_filled_state_shares": {"O": 0.95, "Si": 0.03, "Hf": 0.0, "Sn": 0.02, "C": 0.0}, "lowest_empty_state_shares": {"O": 0.58, "Si": 0.01, "Hf": 0.04, "Sn": 0.36, "C": 0.02}, "threshold_shift_V": 1.156, "largest_force_left_eV_per_angstrom": 0.253, "dopants": {"C": {"effective_coordination_number": 1.99, "oxygen_bond_angstrom": 1.161, "share_of_its_oxygens_on_Si": 0.0, "share_of_its_oxygens_on_Hf": 0.0}, "Sn": {"effective_coordination_number": 4.82, "oxygen_bond_angstrom": 2.033, "share_of_its_oxygens_on_Si": 0.04, "share_of_its_oxygens_on_Hf": 0.81}}, "Si_O_Si_bridges": 48, "oxygens_on_one_Si": 1, "O_O_bonds": 0}, "structure_from_the_learned_potentials": {"cell_angstrom": [10.5, 10.5, 29.0], "elements": "O O O Si O Si O Si O O O Si Si O Si O Si O O Si O O O Si Si O O O Si Si O Si O Si O Si O Si O Si O O Si O Si O O O O Si O O O O O O O O O O Si O Si O Si O O O O O Si O O O O O Hf O Hf Hf Hf Hf O O O O Hf O O Hf O O Hf O O Hf O O Hf O O O Hf O O O O Hf O Hf Hf O O O Hf O Hf O Hf O Hf O O Hf O O O O O O O O O O Hf Hf O Hf O Hf O O Hf O O O Sn O O Sn Sn O C O O O O C O Sn O O O O Sn Sn O O", "tags": "000101100101110000010110110111000110101010011011010010101100001101010001111121112211212122222212221121112121221222111212111222212112112122122112111111111111111111111111", "positions_angstrom": [[5.747, 2.725, 7.346], [1.735, 3.892, 5.377], [0.318, 4.396, 7.524], [6.303, 3.026, 8.822], [6.294, 5.914, 7.206], [4.863, 3.723, 11.294], [1.597, 3.982, 9.743], [0.259, 4.372, 5.896], [9.318, 0.576, 5.115], [8.282, 5.554, 11.91], [5.131, 6.697, 5.11], [9.79, 8.812, 11.344], [0.667, 5.06, 8.948], [0.772, 2.294, 11.625], [8.843, 1.992, 5.776], [10.344, 5.91, 5.493], [7.461, 5.685, 8.308], [9.013, 8.357, 5.755], [1.593, 8.544, 7.479], [6.76, 8.982, 10.815], [6.5, 4.325, 5.155], [5.7, 8.957, 9.543], [8.5, 1.706, 11.814], [5.953, 2.95, 5.757], [1.525, 8.089, 9.051], [6.439, 7.664, 11.758], [3.918, 0.04, 8.342], [10.263, 7.258, 11.75], [9.866, 5.74, 11.45], [4.281, 8.954, 8.729], [9.634, 3.344, 5.286], [9.035, 6.769, 5.957], [1.346, 0.962, 8.148], [1.594, 3.682, 11.335], [8.947, 8.83, 13.036], [6.416, 5.857, 5.576], [0.362, 8.746, 9.927], [2.049, 9.017, 5.997], [6.88, 1.764, 9.661], [10.226, 0.905, 8.178], [7.038, 6.341, 9.71], [4.352, 7.884, 7.449], [3.193, 3.701, 6.105], [1.447, 6.463, 8.902], [6.854, 6.139, 11.323], [0.735, 9.336, 5.139], [3.028, 8.446, 9.639], [5.617, 5.126, 11.714], [9.304, 1.963, 7.344], [6.946, 1.479, 11.273], [8.743, 6.346, 7.53], [9.842, 10.011, 7.452], [0.63, 4.83, 12.063], [4.4, 3.028, 5.192], [8.354, 8.924, 10.484], [3.531, 5.275, 6.586], [5.032, 3.61, 9.678], [3.243, 3.68, 11.739], [7.236, 1.981, 5.44], [2.794, 10.474, 6.104], [9.833, 9.723, 5.852], [7.792, 6.409, 5.002], [10.028, 1.286, 11.262], [9.838, 5.306, 9.869], [3.943, 6.858, 6.212], [9.795, 1.197, 9.678], [7.516, 4.09, 8.625], [10.416, 10.32, 11.801], [2.828, 7.73, 5.399], [3.059, 2.506, 7.227], [2.815, 0.906, 7.457], [6.503, 10.433, 11.56], [2.118, 2.355, 20.257], [2.167, 7.907, 20.298], [3.971, 2.129, 14.746], [7.45, 2.682, 18.508], [0.432, 5.541, 23.568], [5.749, 2.674, 20.375], [0.187, 1.151, 16.575], [0.26, 1.389, 19.965], [2.183, 8.205, 22.463], [7.431, 5.542, 23.568], [2.319, 5.255, 19.742], [0.344, 5.104, 18.16], [7.433, 6.794, 21.984], [5.496, 7.983, 20.03], [9.181, 8.205, 22.466], [5.715, 0.176, 19.909], [7.43, 4.07, 22.18], [5.679, 2.954, 22.47], [0.431, 9.32, 22.18], [9.18, 4.394, 23.995], [7.433, 0.289, 23.574], [7.429, 1.543, 21.992], [9.1, 0.098, 20.081], [0.432, 0.288, 23.574], [5.686, 9.642, 23.995], [2.182, 4.391, 23.998], [2.041, 3.817, 18.213], [9.05, 2.328, 16.58], [7.434, 9.322, 22.177], [5.749, 5.402, 20.262], [7.492, 6.598, 19.832], [7.518, 0.126, 18.057], [5.676, 1.586, 23.946], [0.141, 0.911, 14.635], [2.18, 6.834, 23.936], [0.471, 6.498, 19.786], [5.681, 6.836, 23.938], [3.93, 5.541, 23.566], [5.842, 4.047, 18.706], [3.928, 4.068, 22.178], [9.179, 9.64, 23.998], [9.183, 1.584, 23.946], [2.01, 9.047, 18.307], [9.191, 7.926, 20.313], [7.158, 1.602, 16.571], [2.179, 1.581, 23.949], [9.174, 9.22, 18.5], [5.679, 4.396, 23.992], [4.024, 1.492, 19.882], [0.507, 0.037, 18.476], [2.852, 4.715, 16.578], [2.179, 2.951, 22.473], [0.431, 6.793, 21.983], [3.932, 6.794, 21.982], [2.184, 9.639, 23.993], [3.073, 7.381, 18.009], [9.184, 6.834, 23.94], [3.259, 10.358, 19.097], [5.207, 0.641, 17.18], [0.431, 1.541, 21.991], [3.992, 3.047, 18.557], [0.272, 7.908, 18.314], [9.179, 2.953, 22.472], [3.953, 6.542, 19.808], [3.928, 1.542, 21.991], [5.684, 8.205, 22.464], [7.497, 8.071, 18.378], [3.934, 0.288, 23.573], [3.936, 9.321, 22.179], [9.181, 2.674, 20.357], [7.426, 1.26, 19.935], [0.431, 4.068, 22.181], [4.86, 5.701, 18.043], [2.615, 7.817, 12.698], [9.11, 10.171, 14.39], [2.082, 2.035, 16.857], [5.159, 8.464, 16.664], [4.338, 3.873, 15.525], [4.195, 6.752, 16.484], [4.793, 5.692, 14.922], [2.52, 7.554, 13.809], [5.952, 3.326, 16.553], [5.803, 2.5, 11.922], [0.255, 2.641, 18.38], [2.263, 9.823, 16.452], [3.823, 10.481, 13.062], [4.067, 10.017, 14.116], [3.523, 0.785, 16.157], [2.417, 7.313, 14.952], [7.45, 0.64, 14.909], [9.232, 5.417, 20.128], [7.565, 5.198, 18.272], [5.8, 9.331, 18.346], [9.171, 3.992, 18.583], [9.546, 9.836, 16.468], [3.553, 0.401, 12.033]]}, "structure_after_r2SCAN": {"cell_angstrom": [10.5, 10.5, 29.0], "elements": "O O O Si O Si O Si O O O Si Si O Si O Si O O Si O O O Si Si O O O Si Si O Si O Si O Si O Si O Si O O Si O Si O O O O Si O O O O O O O O O O Si O Si O Si O O O O O Si O O O O O Hf O Hf Hf Hf Hf O O O O Hf O O Hf O O Hf O O Hf O O Hf O O O Hf O O O O Hf O Hf Hf O O O Hf O Hf O Hf O Hf O O Hf O O O O O O O O O O Hf Hf O Hf O Hf O O Hf O O O Sn O O Sn Sn O C O O O O C O Sn O O O O Sn Sn O O", "tags": "000101100101110000010110110111000110101010011011010010101100001101010001111121112211212122222212221121112121221222111212111222212112112122122112111111111111111111111111", "positions_angstrom": [[5.747, 2.725, 7.346], [1.735, 3.892, 5.377], [0.318, 4.396, 7.524], [6.301, 3.031, 8.812], [6.294, 5.914, 7.206], [4.861, 3.713, 11.272], [1.621, 3.985, 9.757], [0.259, 4.372, 5.896], [9.318, 0.576, 5.115], [8.27, 5.555, 11.914], [5.131, 6.697, 5.11], [9.742, 8.736, 11.218], [0.66, 5.037, 8.95], [0.774, 2.248, 11.611], [8.843, 1.992, 5.776], [10.344, 5.91, 5.493], [7.461, 5.685, 8.308], [9.013, 8.357, 5.755], [1.593, 8.544, 7.479], [6.747, 8.951, 10.756], [6.5, 4.325, 5.155], [5.669, 8.949, 9.524], [8.475, 1.688, 11.812], [5.953, 2.95, 5.757], [1.516, 8.087, 9.036], [6.411, 7.656, 11.73], [3.918, 0.04, 8.342], [10.31, 7.196, 11.6], [9.847, 5.679, 11.426], [4.259, 8.954, 8.708], [9.634, 3.344, 5.286], [9.035, 6.769, 5.957], [1.346, 0.962, 8.148], [1.582, 3.649, 11.333], [8.856, 8.613, 12.816], [6.416, 5.857, 5.576], [0.35, 8.791, 9.878], [2.049, 9.017, 5.997], [6.867, 1.767, 9.654], [10.226, 0.905, 8.178], [7.044, 6.337, 9.709], [4.352, 7.884, 7.449], [3.193, 3.701, 6.105], [1.391, 6.465, 8.929], [6.843, 6.135, 11.313], [0.735, 9.336, 5.139], [3.011, 8.441, 9.628], [5.622, 5.102, 11.69], [9.304, 1.963, 7.344], [6.922, 1.461, 11.254], [8.743, 6.346, 7.53], [9.842, 10.011, 7.452], [0.601, 4.77, 12.081], [4.4, 3.028, 5.192], [8.32, 8.873, 10.341], [3.531, 5.275, 6.586], [5.016, 3.595, 9.666], [3.241, 3.668, 11.781], [7.236, 1.981, 5.44], [2.794, 10.474, 6.104], [9.833, 9.723, 5.852], [7.792, 6.409, 5.002], [10.004, 1.269, 11.255], [9.817, 5.188, 9.869], [3.943, 6.858, 6.212], [9.787, 1.19, 9.679], [7.516, 4.09, 8.625], [10.292, 10.266, 11.792], [2.828, 7.73, 5.399], [3.059, 2.506, 7.227], [2.815, 0.906, 7.457], [6.523, 10.402, 11.522], [1.743, 2.028, 19.78], [1.773, 7.642, 19.752], [3.561, 1.885, 14.17], [6.968, 2.442, 17.999], [0.031, 5.225, 23.034], [5.328, 2.386, 19.855], [-0.174, 1.062, 16.158], [-0.13, 1.162, 19.455], [1.782, 7.889, 21.929], [7.03, 5.226, 23.034], [1.923, 5.001, 19.196], [-0.039, 4.902, 17.557], [7.031, 6.478, 21.45], [5.105, 7.715, 19.499], [8.78, 7.889, 21.932], [5.326, -0.093, 19.369], [7.028, 3.754, 21.646], [5.277, 2.638, 21.936], [0.029, 9.004, 21.646], [8.778, 4.078, 23.461], [7.031, -0.027, 23.04], [7.028, 1.227, 21.458], [8.709, -0.158, 19.522], [0.03, -0.028, 23.04], [5.285, 9.326, 23.461], [1.78, 4.076, 23.463], [1.688, 3.646, 17.626], [8.663, 2.315, 16.234], [7.033, 9.007, 21.643], [5.351, 5.134, 19.741], [7.092, 6.335, 19.276], [7.113, -0.099, 17.509], [5.275, 1.27, 23.412], [-0.22, 0.993, 14.233], [1.778, 6.518, 23.401], [0.064, 6.251, 19.21], [5.28, 6.521, 23.404], [3.529, 5.225, 23.032], [5.412, 3.808, 18.194], [3.526, 3.752, 21.644], [8.778, 9.324, 23.464], [8.782, 1.268, 23.412], [1.629, 8.816, 17.706], [8.8, 7.633, 19.773], [6.724, 1.438, 16.07], [1.777, 1.266, 23.414], [8.786, 9.004, 17.956], [5.277, 4.08, 23.458], [3.622, 1.222, 19.35], [0.184, -0.178, 17.991], [2.506, 4.502, 15.972], [1.778, 2.635, 21.939], [0.03, 6.477, 21.448], [3.53, 6.478, 21.448], [1.782, 9.323, 23.459], [2.624, 7.104, 17.443], [8.782, 6.519, 23.406], [2.966, 10.068, 18.466], [4.846, 0.416, 16.566], [0.03, 1.225, 21.457], [3.581, 2.812, 18.058], [-0.128, 7.699, 17.768], [8.778, 2.638, 21.938], [3.542, 6.318, 19.276], [3.527, 1.226, 21.456], [5.283, 7.889, 21.93], [7.106, 7.853, 17.852], [3.532, -0.027, 23.039], [3.534, 9.005, 21.645], [8.765, 2.402, 19.804], [7.028, 1.008, 19.401], [0.03, 3.752, 21.646], [4.463, 5.492, 17.531], [2.755, 7.046, 12.082], [8.856, 10.152, 13.925], [1.749, 1.829, 16.349], [4.737, 8.225, 16.152], [3.957, 3.653, 14.864], [3.795, 6.494, 15.948], [4.475, 5.48, 14.384], [2.471, 7.068, 13.192], [5.505, 3.115, 15.997], [5.782, 2.482, 11.919], [-0.045, 2.461, 17.909], [1.868, 9.608, 15.874], [3.424, 10.422, 12.393], [3.472, 9.82, 13.406], [3.133, 0.562, 15.591], [2.18, 7.113, 14.332], [7.186, 0.596, 14.406], [8.841, 5.131, 19.514], [7.141, 4.957, 17.714], [5.398, 9.098, 17.804], [8.772, 3.743, 17.916], [9.22, 9.764, 15.989], [3.37, 0.473, 11.388]]}, "run_times": ["melt and quench of 2 cells with the learned potential PET-MAD, 64 runs (168 atoms): 2,251 to 5,944 s each on 4 vCPUs (AMD EPYC, Intel Xeon).", "r²SCAN relaxation, 119 runs (168 atoms): 182 to 920 s each on 16 vCPUs (AMD EPYC, Intel Xeon).", "HSE06 single point, 4 runs (168 atoms): 528 to 928 s each on 16 vCPUs (AMD EPYC, Intel Xeon)."]}